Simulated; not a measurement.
{"formula": "CsYbP2O7", "space_group": "P2_1/c", "property": "electric field gradients and quadrupole couplings", "method": {"name": "r²SCAN", "program": "dft", "known_error": "In our tests on 74 crystals, none a known magnet or with a U, 83 quadrupole couplings lay typically 10% from the measured ones, but small ones can be far off, and in four salts with nearly degenerate d orbitals Fe's Mössbauer splittings were mostly 1.6 to 3 times too large."}, "notes": ["The gradients are for atoms at rest. Vzz is the tensor's principal value of largest size. A coupling is the size of eQVzz/h, for the isotope's tabulated quadrupole moment Q (Stone, IAEA, INDC(NDS)-0833, 2021). A site's number counts its element's sites in the structure's order.", "Spin–orbit coupling is left out, which can move the gradients at and beside Yb. In our tests it moved some heavy elements' by next to nothing, and Bi's in Bi₂Se₃ by over half.", "The gradients are those of the magnetic state, whose order, uneven filling of the orbitals or slight distortion can give a site a gradient or an asymmetry that the structure's symmetry forbids. Where it makes a site's atoms differ, the largest is given. An NQR line leaves out the hyperfine field of that order, which would split it.", "The remaining notes are on the crystal's structure and ground state.", "r²SCAN binds trivalent Yb too weakly, by about 0.6 eV for each Yb atom beyond its usual error, and divalent YbCl₂ by 0.4, in our tests against measurement. It also puts Yb's filled 4f levels too high, which narrows the gap of a compound of divalent Yb or closes it.", "Beside the open 4f shell of trivalent Ce, Eu or Yb, the gap in r²SCAN usually opens at the 4f levels, and was 4 to 8 times too narrow in our tests on five oxides.", "With spin–orbit coupling a gap in r²SCAN is usually too narrow, so it needn't be nearer the real one than the gap without.", "r²SCAN can choose the wrong magnetic order, or give one to a crystal that really has none."], "caution": "The crystal's structure or ground state is in some doubt; see the notes after the results.", "structure": {"cell": {"a": 7.88, "b": 10.805, "c": 8.756, "beta": 104.29}, "sites": [["Cs", "4e", 0.1976, 0.1908, 0.0512], ["Yb", "4e", 0.2369, 0.5997, 0.2545], ["P", "4e", 0.1314, 0.5961, 0.8235], ["P", "4e", 0.4276, 0.6298, 0.6835], ["O", "4e", -0.0021, 0.4974, 0.2704], ["O", "4e", 0.0863, 0.7267, 0.7607], ["O", "4e", 0.1519, 0.5864, 0.9986], ["O", "4e", 0.3193, 0.5597, 0.7933], ["O", "4e", 0.3295, 0.6046, 0.5148], ["O", "4e", 0.3917, 0.0717, 0.7712], ["O", "4e", 0.4378, 0.734, 0.2281]], "relaxed_in": "r²SCAN", "starting_structure": "a measured one from the Crystallography Open Database"}, "values": {"sites": {"Cs": {"Vzz_1e21_V_per_m2": -6.72, "asymmetry": 0.53, "isotope": "133Cs", "quadrupole_coupling_size_MHz": 0.558, "highest_NQR_line_MHz": 0.116}, "Yb": {"Vzz_1e21_V_per_m2": null}, "P1": {"Vzz_1e21_V_per_m2": 5.29, "asymmetry": 0.15}, "P2": {"Vzz_1e21_V_per_m2": 5.63, "asymmetry": 0.06}, "O1": {"Vzz_1e21_V_per_m2": 8.55, "asymmetry": 0.17, "Vzz_axis": "towards a neighbouring P", "isotope": "17O", "quadrupole_coupling_size_MHz": 5.3, "highest_NQR_line_MHz": 1.58}, "O2": {"Vzz_1e21_V_per_m2": 8.52, "asymmetry": 0.21, "Vzz_axis": "towards a neighbouring P", "isotope": "17O", "quadrupole_coupling_size_MHz": 5.28, "highest_NQR_line_MHz": 1.57}, "O3": {"Vzz_1e21_V_per_m2": 8.78, "asymmetry": 0.22, "Vzz_axis": "towards a neighbouring P", "isotope": "17O", "quadrupole_coupling_size_MHz": 5.43, "highest_NQR_line_MHz": 1.61}, "O4": {"Vzz_1e21_V_per_m2": 12.9, "asymmetry": 0.51, "Vzz_axis": "at 26° to its shortest bond (to P)", "isotope": "17O", "quadrupole_coupling_size_MHz": 7.98, "highest_NQR_line_MHz": 2.29}, "O5": {"Vzz_1e21_V_per_m2": 8.73, "asymmetry": 0.15, "Vzz_axis": "towards a neighbouring P", "isotope": "17O", "quadrupole_coupling_size_MHz": 5.41, "highest_NQR_line_MHz": 1.61}, "O6": {"Vzz_1e21_V_per_m2": 8.75, "asymmetry": 0.21, "Vzz_axis": "towards a neighbouring P", "isotope": "17O", "quadrupole_coupling_size_MHz": 5.42, "highest_NQR_line_MHz": 1.61}, "O7": {"Vzz_1e21_V_per_m2": 8.61, "asymmetry": 0.22, "Vzz_axis": "towards a neighbouring P", "isotope": "17O", "quadrupole_coupling_size_MHz": 5.33, "highest_NQR_line_MHz": 1.58}}}, "ground_state": {"method": "r²SCAN", "program": "dft", "energy_above_hull_meV_per_atom": 0, "magnetic_order": "ferromagnetic", "kind_of_order_is_decided_in_this_method": false}, "notes_on_the_results": {"notes": ["In 10²¹ V/m², Vzz comes out as +7.02 (asymmetry 0.79) at Yb. That isn't given as a value, since the f shell may be partly filled, and this calculation can't be relied on for which of its orbitals are filled.", "By Löwdin's projections, O3's p orbital along the axis of Vzz holds 1.56 electrons, and the two across it 1.76 each on average; O4's p orbital along the axis of Vzz holds 1.48 electrons, and the two across it 1.80 each on average; O6's p orbital along the axis of Vzz holds 1.55 electrons, and the two across it 1.76 each on average. These counts move charge from anions to cations, so they compare only between sites with like neighbours, and to about 0.03 electron. In our tests such counts followed large changes of a gradient, but not always those of about 10%.", "The remaining notes are on the crystal's structure and ground state.", "The magnetic order is undecided, since the lowest states are too close to rank with confidence.", "The ground state's band edges weren't searched for again with spin–orbit coupling, so its gap with that may be too wide."]}, "run_times": {"this_property": ["r²SCAN single point with electric field gradients (44 atoms, 60 k-points, spin-polarised): 8.2 min on 32 vCPUs (AMD EPYC).", "r²SCAN single point (44 atoms, 60 k-points, spin-polarised): 7.9 min on 32 vCPUs (AMD EPYC).", "Together these used 8.6 vCPU-hours."]}}